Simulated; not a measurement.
{"material": "amorphous Sn₄₅Ga₃₇In₁₈ oxide", "family": "amorphous oxide semiconductors", "design": {"base": "Sn", "second": "In", "second_percent": 18, "third": "Ga", "third_percent": 37, "fourth": null, "fourth_percent": 0}, "nominal_atomic_percent": {"Ga": 13.58, "In": 6.61, "O": 63.3, "Sn": 16.51}, "method": "The learned potential PET-MAD-S 1.6 cooled 6 melts of about 99 atoms (starting temperature 3300 to 3700 K) at 73 to 82 K/ps, with its pressure corrected to DFT's, to 45% of their starting temperature, and then to 300 K in a few ps. r²SCAN+rVV10 then relaxed each glass's atoms and volume at 0 K. Springs kept the hot anions from pairing. So fast a quench leaves more disorder than a real glass has, and the composition may really crystallise or unmix. VASP then calculated the cells in r²SCAN+rVV10 at one k-point, without spin. A cell counts as relaxed if no force is over 0.15 eV/Å. A learned potential proposes how the ions follow a strain or a field, and directions in which it slides are pinned. That can leave one cell's modulus a fifth too high. The moduli are Voigt's averages, an upper bound. Neighbours are counted within 1.32 times the cation's usual distance to its three nearest anions, and their means are over the cations. The mean bond length averages each kind of bond's median. The formation energy is from the elements' crystals and molecules, whose runs had their own cutoff and k-meshes, with no correction. The electrons' responses are plain r²SCAN's. ε∞ is from our DFT code, by perturbation theory on a 3×3×3 mesh, with the cells as VASP had relaxed them. The ions' part of κ is VASP's, with Born charges from a finite field at one k-point. The spectrum is VASP's, of independent electrons on a 3×3×3 mesh, with the empty bands raised by HSE06's shift. Tauc's line is fitted where α is 30,000 to 200,000 per cm, and no gap is given where it ends well below the cells' lowest transitions. The index is at 633 nm, from our DFT code's ε∞, with that spectrum's dispersion.", "check_against_measurements": {"summary": "Against measurements on dense films and bulk glasses of oxides and oxynitrides, this method's mean error, and its root-mean-square error in a change, were: density 1% low and 5% (45 cases); Young's modulus 18% low and 21% (29 cases); index 1% high and 3% (34 cases); dielectric constant κ 3% low and 37% (76 cases); Tauc gap 13% low and 23% (31 cases, and 1 with no value). Over amorphous materials of all sorts, they were 1% high and 2% for 50 bond lengths, and 1% high and 13% for 53 coordination numbers. No formation energy or thermal conductivity was compared. Those cases had ε∞ from VASP's finite field at one k-point, so the index and κ with our DFT code's ε∞ haven't been compared with measurements.", "properties": {"density": {"bar": "met", "least_change_taken_as_resolved": "12%"}, "Young's modulus": {"bar": "missed, with an error in a change of 21% (23% among films), against a bar of 11% and 64% for predicting no change", "least_change_taken_as_resolved": "26%"}, "refractive index": {"bar": "missed, with an error in a change of 4.1% among films, against a bar of 3.5% and 19% for predicting no change", "least_change_taken_as_resolved": "7%"}, "dielectric constant κ": {"bar": "missed, with an error in a change of 37% (45% among films), against a bar of 15% and 90% for predicting no change", "least_change_taken_as_resolved": "57%"}, "mean bond length": {"bar": "missed, with an error in a change of 2.7% among films, against a bar of 2% and 22% for predicting no change", "least_change_taken_as_resolved": "4%"}, "mean coordination number": {"bar": "missed, with an error in a change of 13% (15% among films), against a bar of 10% and 69% for predicting no change", "least_change_taken_as_resolved": "17%"}}}, "density_g_per_cm3": {"mean": 6.196, "standard_error": 0.054, "cells": 6}, "youngs_modulus_gpa": {"mean": 117.658, "standard_error": 8.099, "cells": 5}, "refractive_index": {"mean": 2.079, "standard_error": 0.01, "cells": 4}, "static_dielectric_constant": {"mean": 13.98, "standard_error": 0.264, "cells": 4}, "mean_coordination": {"mean": 5.362, "standard_error": 0.036, "cells": 6}, "mean_bond_length_angstrom": {"mean": 2.027, "standard_error": 0.002, "cells": 6}, "formation_energy_ev_per_atom": {"mean": -1.839, "standard_error": 0.005, "cells": 6}, "reuss_lower_bound_on_youngs_modulus_gpa": 99.891, "neighbours": {"Ga": {"O": {"number": 4.691, "median_distance_angstrom": 1.901}}, "In": {"O": {"number": 5.667, "median_distance_angstrom": 2.151}}, "O": {"Ga": {"number": 1.011, "median_distance_angstrom": 1.901}, "In": {"number": 0.588, "median_distance_angstrom": 2.151}, "Sn": {"number": 1.511, "median_distance_angstrom": 2.063}}, "Sn": {"O": {"number": 5.796, "median_distance_angstrom": 2.063}}}, "notes_on_the_results": {"remarks": ["Cell 1 gave no elastic constants. They came out unstable, which this method's noise can cause.", "HSE06's highest filled and lowest empty levels at Γ, which may be a defect's, lie 2.75, 2.45, 2.15, 2.68 eV apart in the cells. It puts the six levels on each side of the gap 1.13 eV further apart, on average, than r²SCAN does.", "No Tauc gap is given, since the fitted line ends below the cells' lowest transitions.", "The cells' own indices are 2.060, 2.101, 2.092, 2.065, and those cells' mean density is 6.260 g/cm³."]}, "run_times": ["r²SCAN response to a field in our DFT code, 4 runs (98 to 101 atoms): 27 to 34 s each on one H100."]}